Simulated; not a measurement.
{"formula": "C7H15NO5", "space_group": "P2_1", "property": "refractive index and optical absorption", "method": {"name": "r²SCAN+rVV10 by independent particles, moved to HSE06's gap, without excitons, local fields, phonons or spin–orbit coupling", "program": "dft", "known_error": "In our tests on three crystals of molecules or rare-gas atoms the refractive index was 6 to 9% too high, partly because their relaxed cells are denser than the measured ones."}, "notes": ["The onsets rest on HSE06's gap, which is too narrow in such crystals, and leave out excitons, which lower a real edge and so take back much of that error, or reverse it. In our two tests, that gap lay 0.3 and 0.4 eV above the measured edge of absorption.", "Coordinates of k are in the reciprocal axes of the conventional cell.", "The remaining notes are on the crystal's structure and ground state.", "In a crystal of molecules, the gap in r²SCAN+rVV10 was typically 35 to 45% narrower than by G₀W₀ in our tests."], "structure": {"cell": {"a": 5.089, "b": 7.163, "c": 11.08, "beta": 91.62}, "sites": [["C", "2a", 0.0045, 0, 0.1257], ["C", "2a", 0.0944, 0.7986, 0.143], ["C", "2a", 0.1523, 0.7611, 0.2762], ["C", "2a", 0.2055, 0.1375, 0.1754], ["C", "2a", 0.2452, 0.8756, 0.547], ["C", "2a", 0.3647, 0.8961, 0.3232], ["C", "2a", 0.4549, 0.8608, 0.4528], ["H", "2a", 0.0285, 0.2842, 0.6738], ["H", "2a", 0.034, 0.5282, 0.9699], ["H", "2a", 0.0625, 0.2034, 0.8871], ["H", "2a", 0.1342, 0.524, 0.3586], ["H", "2a", 0.1154, 0.1176, 0.3584], ["H", "2a", 0.1819, 0.5197, 0.8291], ["H", "2a", 0.1359, 0.2814, 0.1727], ["H", "2a", 0.3157, 0.905, 0.7908], ["H", "2a", 0.3261, 0.82, 0.0016], ["H", "2a", 0.3881, 0.1296, 0.1264], ["H", "2a", 0.388, 0.4589, 0.5218], ["H", "2a", 0.4313, 0.1809, 0.3331], ["H", "2a", 0.4746, 0.0417, 0.8752], ["H", "2a", 0.4535, 0.2234, 0.5439], ["H", "2a", 0.4662, 0.3792, 0.7345], ["O", "2a", 0.0562, 0.9847, 0.5255], ["O", "2a", 0.2414, 0.5762, 0.2933], ["O", "2a", 0.2753, 0.7819, 0.6436], ["O", "2a", 0.3309, 0.7592, 0.0816], ["O", "2a", 0.3365, 0.9471, 0.8742], ["N", "2a", 0.2738, 0.0938, 0.3046]], "relaxed_in": "r²SCAN+rVV10", "starting_structure": "a measured one from the Crystallography Open Database"}, "values": {"refractive_index_at_long_wavelengths": 1.61, "electronic_permittivity": 2.58, "refractive_index_at_589_nm": 1.62, "refractive_index_at_589_nm_by_polarisation": {"along b": 1.61, "at 18° from a": 1.62, "at 17° from c": 1.62}, "birefringence_at_long_wavelengths": 0.012, "birefringence_at_589_nm": 0.012, "abbe_number": 74, "onset_of_direct_absorption_at_1_per_μm_eV": 6.98, "onset_above_band_gap_eV": 0.27, "onset_of_direct_absorption_at_10_per_μm_eV": 7.81, "direct_absorption_at_589_nm_per_μm": 0, "efficiency_of_an_ideal_solar_cell_0.5_μm_thick_by_direct_absorption_percent": 0.0}, "ground_state": {"method": "r²SCAN+rVV10", "program": "dft", "energy_above_hull_meV_per_atom": 114, "magnetic_order": "none"}, "notes_on_the_results": {"notes": ["Every transition is moved up by 1.34 eV, which makes the least direct gap 6.73 eV, as in HSE06. That is also its band gap, to within 0.02 eV.", "The transition across r²SCAN+rVV10's least direct gap, at the zone-boundary point k = (0.5, 0, −0.5), is forbidden or nearly so: its Kane energy 2|p|²/m is under 0.01 eV. The first transition at that point whose mean Kane energy is 1 eV or more lies 1.08 eV higher.", "Some polarisation reaches 1 per μm at 6.93 eV, and at 7.12 eV all of them do, a spread of 0.19 eV. The first polarisation lies at 14° from a and the last at 18° from c, 60° apart. In between, the strongest absorption falls back to 1.4 per μm, at 7.07 eV.", "Up to 14 eV, the mean ε₂, smoothed by 0.1 eV, has a peak of 1.5 at 8.1 eV."]}, "run_times": {"this_property": ["HSE06 single point with band energies (56 atoms, 18 k-points, bands at 7 k-points): 59 s on 16 vCPUs (Intel Xeon).", "r²SCAN+rVV10 single point with independent-particle optics (56 atoms, 40 k-points, 20-point k-mesh for the optics, 192 bands, k·p interpolation between the k-points): 33 s on 16 vCPUs (Intel Xeon).", "r²SCAN+rVV10 single point with independent-particle optics (56 atoms, 40 k-points, 1 k-point for the optics, 82 empty bands): 25 s on 16 vCPUs (Intel Xeon).", "Together these used 31 vCPU-minutes."]}}